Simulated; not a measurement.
{"material": "amorphous Hf₀.₈Pr₀.₂O₁.₉ on GaN", "family": "amorphous insulators on GaN and silicon carbide", "design": {"channel": "GaN", "host": "Hf", "guest": "Pr", "share": 0.2, "nitrogen": 0}, "what": "one periodic stack of amorphous Hf₀.₈Pr₀.₂O₁.₉ and GaN(0001), with two interfaces", "formula": "Ga120Hf32Pr8H18N120O85", "method": "Quenched from the melt with the learned potential PET-MAD, and partly relaxed in r²SCAN (our DFT code) with the channel's inner planes held. The barriers use this stack's line-up, HSE06 edges for the channel, and dielectric-dependent PBE0 edges for the vibrating glass. The channel is two mirrored halves, whose backs are capped with hydrogen and face each other across a gap.", "check_against_measurements": {"summary": "Barriers for holes were compared with 18 photoemission values from three groups, mostly of simple oxides on GaN. A change of insulator within one group's values was 0.63 eV off, against 1.03 eV for predicting no change, but among the metal oxides alone it was hardly better than predicting no change. Barriers for electrons failed the same check (1.6 eV off, no better than no change), and oxynitrides, the interface's own dipole and the other properties are unchecked.", "properties": {"barrier for holes": {"bar": "missed, with an error in a change of 0.63 eV, where 0.5 was allowed and predicting no change gives 1.03", "least_change_taken_as_resolved": "0.65 eV"}}, "failed": {"barrier for electrons": "an error in a change of 1.63 eV, against a bar of 0.50 and 1.60 for predicting no change"}}, "known_limit": "Against 12 measured cases on GaN and SiC, ten of this method's conduction edges were within about 0.8 eV, as often high as low. MgO's was about 3 eV too low, and that of an oxide of Al and Ti 1.5 eV too high. So a change in the barrier for electrons between insulators was no better than predicting none. Where our DFT code holds a lanthanide's 4f shell in the core, it uses pslibrary's PAW files with an added f projector. That projector was set by agreement with VASP, so a repeat in VASP isn't wholly independent.", "caveats": ["The learned potential treated Pr as La. DFT has Pr with its 4f shell in the core, so the edges leave out any 4f levels.", "By our own rule, a cell is partly crystallised if its cations' strongest Bragg peak is over half a perfect crystal's. Glassy ones have 0.15 to 0.4 of it, and some lie between.", "The hybrid's gaps of these glasses can miss those of real films by about 2 eV either way. Silica's is 9.9 eV against a measured 8.9 (Afanas'ev and Stesmans, 2000), and MgO's barriers on GaN are 2.3 eV for holes and 0.1 for electrons, against a measured 1.2 and 2.8 (Supardan and colleagues, 2019)."], "against_photoemission": "This very pair wasn't compared. In the check's HfO₂ on GaN, the barrier for holes is 0.31 eV above the median of 2 series of measurements (whose values span 1.3 eV). This design may miss by another amount.", "quench_ps": 13.8, "partly_crystallised": false, "strongest_bragg_peak_of_the_cations": 0.266, "barriers_ev": {"electrons": 1.84, "holes": 1.106}, "r2scan_gap_at_one_k_point_ev": 2.417, "largest_force_left_ev_angstrom": 0.246, "structure_from_learned_potential": {"lattice_angstrom": [[9.567, 5.524, 0.0], [-9.567, 5.524, 0.0], [0.0, 0.0, 46.621]], "sites_fractional": [["Ga", 0.9999, 0.5053, 0.6019], ["Ga", 0.1604, 0.834, 0.5981], ["Ga", 0.9925, 0.9937, 0.6018], ["Ga", 0.1641, 0.3377, 0.6037], ["Ga", 0.332, 0.6754, 0.6036], ["Ga", 0.3313, 0.1666, 0.5947], ["Ga", 0.4953, 0.4994, 0.6017], ["Ga", 0.6643, 0.8359, 0.6019], ["Ga", 0.5017, 0.0025, 0.6011], ["Ga", 0.6621, 0.3288, 0.6028], ["Ga", 0.8272, 0.6652, 0.602], ["Ga", 0.8349, 0.1733, 0.6038], ["N", 0.1662, 0.668, 0.5871], ["N", 0.3343, 0.002, 0.5871], ["N", 0.1628, 0.1679, 0.5901], ["N", 0.3299, 0.5039, 0.59], ["N", 0.4986, 0.8352, 0.5879], ["N", 0.4984, 0.3341, 0.5873], ["N", 0.6604, 0.6664, 0.5882], ["N", 0.8306, 0.0047, 0.5887], ["N", 0.6678, 0.1689, 0.5881], ["N", 0.8284, 0.4977, 0.5892], ["N", 0.9907, 0.8295, 0.5863], ["N", 0.002, 0.338, 0.5884], ["Ga", 0.1669, 0.6657, 0.5458], ["Ga", 0.3341, 0.999, 0.5448], ["Ga", 0.1641, 0.1669, 0.5459], ["Ga", 0.3326, 0.501, 0.547], ["Ga", 0.4998, 0.8329, 0.5462], ["Ga", 0.5021, 0.3352, 0.5452], ["Ga", 0.6663, 0.6672, 0.5463], ["Ga", 0.8322, 0.0009, 0.5467], ["Ga", 0.6677, 0.1673, 0.5463], ["Ga", 0.8331, 0.4999, 0.5467], ["Ga", 0.9979, 0.8324, 0.5453], ["Ga", 1.0, 0.3338, 0.5466], ["N", 0.0, 0.5, 0.5324], ["N", 0.1667, 0.8333, 0.5324], ["N", 0.0, 0.0, 0.5324], ["N", 0.1667, 0.3333, 0.5324], ["N", 0.3333, 0.6667, 0.5324], ["N", 0.3333, 0.1667, 0.5324], ["N", 0.5, 0.5, 0.5324], ["N", 0.6667, 0.8333, 0.5324], ["N", 0.5, 0.0, 0.5324], ["N", 0.6667, 0.3333, 0.5324], ["N", 0.8333, 0.6667, 0.5324], ["N", 0.8333, 0.1667, 0.5324], ["Ga", 0.0, 0.5, 0.4904], ["Ga", 0.1667, 0.8333, 0.4904], ["Ga", 0.0, 0.0, 0.4904], ["Ga", 0.1667, 0.3333, 0.4904], ["Ga", 0.3333, 0.6667, 0.4904], ["Ga", 0.3333, 0.1667, 0.4904], ["Ga", 0.5, 0.5, 0.4904], ["Ga", 0.6667, 0.8333, 0.4904], ["Ga", 0.5, 0.0, 0.4904], ["Ga", 0.6667, 0.3333, 0.4904], ["Ga", 0.8333, 0.6667, 0.4904], ["Ga", 0.8333, 0.1667, 0.4904], ["N", 0.1667, 0.6667, 0.4767], ["N", 0.3333, 1.0, 0.4767], ["N", 0.1667, 0.1667, 0.4767], ["N", 0.3333, 0.5, 0.4767], ["N", 0.5, 0.8333, 0.4767], ["N", 0.5, 0.3333, 0.4767], ["N", 0.6667, 0.6667, 0.4767], ["N", 0.8333, 1.0, 0.4767], ["N", 0.6667, 0.1667, 0.4767], ["N", 0.8333, 0.5, 0.4767], ["N", 0.0, 0.8333, 0.4767], ["N", 1.0, 0.3333, 0.4767], ["Ga", 0.1667, 0.6667, 0.4347], ["Ga", 0.3333, 1.0, 0.4347], ["Ga", 0.1667, 0.1667, 0.4347], ["Ga", 0.3333, 0.5, 0.4347], ["Ga", 0.5, 0.8333, 0.4347], ["Ga", 0.5, 0.3333, 0.4347], ["Ga", 0.6667, 0.6667, 0.4347], ["Ga", 0.8333, 1.0, 0.4347], ["Ga", 0.6667, 0.1667, 0.4347], ["Ga", 0.8333, 0.5, 0.4347], ["Ga", 0.0, 0.8333, 0.4347], ["Ga", 1.0, 0.3333, 0.4347], ["N", 0.0, 0.5, 0.421], ["N", 0.1667, 0.8333, 0.421], ["N", 0.0, 0.0, 0.421], ["N", 0.1667, 0.3333, 0.421], ["N", 0.3333, 0.6667, 0.421], ["N", 0.3333, 0.1667, 0.421], ["N", 0.5, 0.5, 0.421], ["N", 0.6667, 0.8333, 0.421], ["N", 0.5, 0.0, 0.421], ["N", 0.6667, 0.3333, 0.421], ["N", 0.8333, 0.6667, 0.421], ["N", 0.8333, 0.1667, 0.421], ["Ga", 0.0, 0.5, 0.379], ["Ga", 0.1667, 0.8333, 0.379], ["Ga", 0.0, 0.0, 0.379], ["Ga", 0.1667, 0.3333, 0.379], ["Ga", 0.3333, 0.6667, 0.379], ["Ga", 0.3333, 0.1667, 0.379], ["Ga", 0.5, 0.5, 0.379], ["Ga", 0.6667, 0.8333, 0.379], ["Ga", 0.5, 0.0, 0.379], ["Ga", 0.6667, 0.3333, 0.379], ["Ga", 0.8333, 0.6667, 0.379], ["Ga", 0.8333, 0.1667, 0.379], ["N", 0.1667, 0.6667, 0.3653], ["N", 0.3333, 1.0, 0.3653], ["N", 0.1667, 0.1667, 0.3653], ["N", 0.3333, 0.5, 0.3653], ["N", 0.5, 0.8333, 0.3653], ["N", 0.5, 0.3333, 0.3653], ["N", 0.6667, 0.6667, 0.3653], ["N", 0.8333, 1.0, 0.3653], ["N", 0.6667, 0.1667, 0.3653], ["N", 0.8333, 0.5, 0.3653], ["N", 0.0, 0.8333, 0.3653], ["N", 1.0, 0.3333, 0.3653], ["H", 0.3333, 1.0, 0.3434], ["H", 0.1667, 0.1667, 0.3434], ["H", 0.3333, 0.5, 0.3434], ["H", 0.5, 0.8333, 0.3434], ["H", 0.6667, 0.6667, 0.3434], ["H", 0.6667, 0.1667, 0.3434], ["H", 0.8333, 0.5, 0.3434], ["H", 0.0, 0.8333, 0.3434], ["H", 1.0, 0.3333, 0.3434], ["Ga", 0.0022, 0.4885, 0.0001], ["Ga", 0.1632, 0.8237, 0.0006], ["Ga", 0.9953, 0.9911, 0.9996], ["Ga", 0.1639, 0.3207, 0.9998], ["Ga", 0.3311, 0.6499, 0.0043], ["Ga", 0.3295, 0.1589, 0.0005], ["Ga", 0.4989, 0.491, 0.0013], ["Ga", 0.6677, 0.8276, 0.9996], ["Ga", 0.499, 0.9968, 0.9983], ["Ga", 0.6663, 0.3251, 0.0], ["Ga", 0.8326, 0.6572, 0.9995], ["Ga", 0.832, 0.1567, 0.9994], ["N", 0.1653, 0.6585, 0.0145], ["N", 0.331, 0.9919, 0.0132], ["N", 0.1623, 0.155, 0.014], ["N", 0.3317, 0.4849, 0.0154], ["N", 0.499, 0.8276, 0.0124], ["N", 0.4989, 0.3245, 0.0142], ["N", 0.6673, 0.6602, 0.0134], ["N", 0.831, 0.9909, 0.0145], ["N", 0.6649, 0.1583, 0.0131], ["N", 0.8347, 0.4926, 0.0129], ["N", 0.9971, 0.8242, 0.0131], ["N", 0.9978, 0.3227, 0.014], ["Ga", 0.1658, 0.6657, 0.0562], ["Ga", 0.3335, 0.9992, 0.0554], ["Ga", 0.166, 0.1652, 0.0556], ["Ga", 0.333, 0.497, 0.0567], ["Ga", 0.501, 0.834, 0.0553], ["Ga", 0.4999, 0.332, 0.0558], ["Ga", 0.6672, 0.6664, 0.0556], ["Ga", 0.8334, 0.9992, 0.0558], ["Ga", 0.6666, 0.1654, 0.0553], ["Ga", 0.8336, 0.4991, 0.0553], ["Ga", 0.9995, 0.8325, 0.0555], ["Ga", 0.9997, 0.3318, 0.0556], ["N", 0.0, 0.5, 0.0694], ["N", 0.1667, 0.8333, 0.0694], ["N", 0.0, 0.0, 0.0694], ["N", 0.1667, 0.3333, 0.0694], ["N", 0.3333, 0.6667, 0.0694], ["N", 0.3333, 0.1667, 0.0694], ["N", 0.5, 0.5, 0.0694], ["N", 0.6667, 0.8333, 0.0694], ["N", 0.5, 0.0, 0.0694], ["N", 0.6667, 0.3333, 0.0694], ["N", 0.8333, 0.6667, 0.0694], ["N", 0.8333, 0.1667, 0.0694], ["Ga", 0.0, 0.5, 0.1114], ["Ga", 0.1667, 0.8333, 0.1114], ["Ga", 0.0, 0.0, 0.1114], ["Ga", 0.1667, 0.3333, 0.1114], ["Ga", 0.3333, 0.6667, 0.1114], ["Ga", 0.3333, 0.1667, 0.1114], ["Ga", 0.5, 0.5, 0.1114], ["Ga", 0.6667, 0.8333, 0.1114], ["Ga", 0.5, 0.0, 0.1114], ["Ga", 0.6667, 0.3333, 0.1114], ["Ga", 0.8333, 0.6667, 0.1114], ["Ga", 0.8333, 0.1667, 0.1114], ["N", 0.1667, 0.6667, 0.1251], ["N", 0.3333, 1.0, 0.1251], ["N", 0.1667, 0.1667, 0.1251], ["N", 0.3333, 0.5, 0.1251], ["N", 0.5, 0.8333, 0.1251], ["N", 0.5, 0.3333, 0.1251], ["N", 0.6667, 0.6667, 0.1251], ["N", 0.8333, 1.0, 0.1251], ["N", 0.6667, 0.1667, 0.1251], ["N", 0.8333, 0.5, 0.1251], ["N", 0.0, 0.8333, 0.1251], ["N", 1.0, 0.3333, 0.1251], ["Ga", 0.1667, 0.6667, 0.1671], ["Ga", 0.3333, 1.0, 0.1671], ["Ga", 0.1667, 0.1667, 0.1671], ["Ga", 0.3333, 0.5, 0.1671], ["Ga", 0.5, 0.8333, 0.1671], ["Ga", 0.5, 0.3333, 0.1671], ["Ga", 0.6667, 0.6667, 0.1671], ["Ga", 0.8333, 1.0, 0.1671], ["Ga", 0.6667, 0.1667, 0.1671], ["Ga", 0.8333, 0.5, 0.1671], ["Ga", 0.0, 0.8333, 0.1671], ["Ga", 1.0, 0.3333, 0.1671], ["N", 0.0, 0.5, 0.1809], ["N", 0.1667, 0.8333, 0.1809], ["N", 0.0, 0.0, 0.1809], ["N", 0.1667, 0.3333, 0.1809], ["N", 0.3333, 0.6667, 0.1809], ["N", 0.3333, 0.1667, 0.1809], ["N", 0.5, 0.5, 0.1809], ["N", 0.6667, 0.8333, 0.1809], ["N", 0.5, 0.0, 0.1809], ["N", 0.6667, 0.3333, 0.1809], ["N", 0.8333, 0.6667, 0.1809], ["N", 0.8333, 0.1667, 0.1809], ["Ga", 0.0, 0.5, 0.2228], ["Ga", 0.1667, 0.8333, 0.2228], ["Ga", 0.0, 0.0, 0.2228], ["Ga", 0.1667, 0.3333, 0.2228], ["Ga", 0.3333, 0.6667, 0.2228], ["Ga", 0.3333, 0.1667, 0.2228], ["Ga", 0.5, 0.5, 0.2228], ["Ga", 0.6667, 0.8333, 0.2228], ["Ga", 0.5, 0.0, 0.2228], ["Ga", 0.6667, 0.3333, 0.2228], ["Ga", 0.8333, 0.6667, 0.2228], ["Ga", 0.8333, 0.1667, 0.2228], ["N", 0.1667, 0.6667, 0.2366], ["N", 0.3333, 1.0, 0.2366], ["N", 0.1667, 0.1667, 0.2366], ["N", 0.3333, 0.5, 0.2366], ["N", 0.5, 0.8333, 0.2366], ["N", 0.5, 0.3333, 0.2366], ["N", 0.6667, 0.6667, 0.2366], ["N", 0.8333, 1.0, 0.2366], ["N", 0.6667, 0.1667, 0.2366], ["N", 0.8333, 0.5, 0.2366], ["N", 0.0, 0.8333, 0.2366], ["N", 1.0, 0.3333, 0.2366], ["H", 0.3333, 1.0, 0.2584], ["H", 0.1667, 0.1667, 0.2584], ["H", 0.3333, 0.5, 0.2584], ["H", 0.5, 0.8333, 0.2584], ["H", 0.6667, 0.6667, 0.2584], ["H", 0.6667, 0.1667, 0.2584], ["H", 0.8333, 0.5, 0.2584], ["H", 0.0, 0.8333, 0.2584], ["H", 1.0, 0.3333, 0.2584], ["O", 0.0047, 0.06, 0.9065], ["Pr", 0.7158, 0.4755, 0.8228], ["O", 0.6591, 0.6489, 0.8083], ["O", 0.8434, 0.6735, 0.8552], ["O", 0.3153, 0.6149, 0.965], ["Hf", 0.5614, 0.0328, 0.9153], ["O", 0.0854, 0.6776, 0.7388], ["Hf", 0.9641, 0.5903, 0.9325], ["O", 0.6211, 0.0481, 0.6925], ["O", 0.1583, 0.804, 0.9602], ["Hf", 0.508, 0.1325, 0.6722], ["O", 0.6092, 0.005, 0.7976], ["O", 0.2599, 0.3853, 0.8541], ["O", 0.6494, 0.787, 0.7542], ["Hf", 0.2436, 0.6298, 0.7297], ["Hf", 0.9047, 0.6521, 0.7204], ["Hf", 0.8574, 0.2907, 0.8788], ["O", 0.9791, 0.9726, 0.9601], ["O", 0.1072, 0.4315, 0.7435], ["Hf", 0.8939, 0.3268, 0.7483], ["O", 0.2932, 0.2226, 0.8952], ["O", 0.3299, 0.7899, 0.761], ["O", 0.1338, 0.5575, 0.6908], ["Pr", 0.1525, 0.9925, 0.9275], ["O", 0.0911, 0.8073, 0.824], ["O", 0.341, 0.7194, 0.6429], ["Hf", 0.1063, 0.7332, 0.7815], ["Pr", 0.8469, 0.0861, 0.8037], ["Hf", 0.1564, 0.435, 0.9332], ["O", 0.4718, 0.8215, 0.9181], ["Hf", 0.3061, 0.3223, 0.672], ["O", 0.1532, 0.8426, 0.6359], ["O", 0.6702, 0.2424, 0.7599], ["O", 0.1887, 0.9445, 0.7777], ["Hf", 0.5966, 0.346, 0.739], ["O", 0.968, 0.9822, 0.8496], ["O", 0.479, 0.3271, 0.7867], ["O", 0.9333, 0.9918, 0.695], ["O", 0.6073, 0.3215, 0.6949], ["O", 0.624, 0.3095, 0.6422], ["O", 0.8669, 0.4379, 0.9054], ["O", 0.8897, 0.6254, 0.7841], ["O", 0.3414, 0.9101, 0.684], ["O", 0.9339, 0.818, 0.7405], ["O", 0.7804, 0.6421, 0.641], ["O", 0.4146, 0.7087, 0.7012], ["Pr", 0.4513, 0.6983, 0.792], ["Hf", 0.3183, 0.7705, 0.9464], ["Hf", 0.5554, 0.991, 0.8395], ["O", 0.1586, 0.3081, 0.961], ["O", 0.8256, 0.447, 0.7287], ["O", 0.4899, 0.3417, 0.8503], ["Pr", 0.3527, 0.689, 0.8765], ["O", 0.3976, 0.1779, 0.7348], ["Hf", 0.8027, 0.055, 0.7096], ["O", 0.1634, 0.1786, 0.7934], ["O", 0.5204, 0.015, 0.6404], ["O", 0.9623, 0.9546, 0.6393], ["O", 0.4706, 0.4665, 0.695], ["O", 0.0228, 0.5294, 0.6416], ["O", 0.3341, 0.1594, 0.6676], ["O", 0.4137, 0.7874, 0.8327], ["Hf", 0.0947, 0.179, 0.8713], ["Hf", 0.632, 0.4761, 0.6656], ["O", 0.5873, 0.4765, 0.9107], ["O", 0.3344, 0.5039, 0.9102], ["Hf", 0.7522, 0.7933, 0.8622], ["O", 0.6713, 0.8427, 0.6946], ["O", 0.3055, 0.4578, 0.7992], ["O", 0.4711, 0.4525, 0.6408], ["O", 0.7405, 0.6475, 0.6934], ["Hf", 0.8414, 0.9977, 0.9345], ["O", 0.3861, 0.5661, 0.7447], ["Pr", 0.1563, 0.0018, 0.7089], ["O", 0.8192, 0.1199, 0.9614], ["Pr", 0.2478, 0.3279, 0.7527], ["O", 0.9056, 0.2632, 0.7021], ["O", 0.128, 0.6097, 0.8584], ["O", 0.8865, 0.4255, 0.8428], ["Pr", 0.4389, 0.0494, 0.7752], ["O", 0.996, 0.7469, 0.9072], ["O", 0.94, 0.3293, 0.7913], ["Hf", 0.783, 0.7342, 0.774], ["O", 0.4883, 0.1678, 0.9091], ["O", 0.7023, 0.9298, 0.8456], ["O", 0.6515, 0.3134, 0.9607], ["O", 0.7585, 0.0965, 0.906], ["O", 0.6559, 0.831, 0.6422], ["Hf", 0.3423, 0.3174, 0.817], ["O", 0.866, 0.224, 0.6417], ["Hf", 0.1749, 0.7335, 0.6647], ["Hf", 0.3805, 0.1128, 0.8674], ["O", 0.9752, 0.2428, 0.8469], ["O", 0.0301, 0.7686, 0.6879], ["O", 0.3305, 0.1653, 0.9607], ["O", 0.4473, 0.9578, 0.8786], ["O", 0.5197, 0.4911, 0.9617], ["O", 0.6838, 0.8158, 0.9594], ["O", 0.6704, 0.1814, 0.8606], ["O", 0.1728, 0.6379, 0.9182], ["Hf", 0.6728, 0.6502, 0.9375], ["O", 0.9072, 0.9167, 0.7939], ["O", 0.4705, 0.978, 0.9577], ["O", 0.6593, 0.5555, 0.7446], ["O", 0.1568, 0.6038, 0.7991], ["O", 0.1868, 0.2351, 0.7052], ["O", 0.018, 0.4812, 0.9605], ["Hf", 0.82, 0.8293, 0.6656], ["O", 0.8441, 0.1191, 0.7496], ["O", 0.0448, 0.3164, 0.8996], ["O", 0.1651, 0.3443, 0.646], ["O", 0.203, 0.9353, 0.8783], ["O", 0.4228, 0.0671, 0.8274], ["O", 0.5479, 0.6344, 0.8658], ["Hf", 0.0929, 0.9863, 0.8134], ["Hf", 0.5106, 0.8541, 0.6701], ["Hf", 0.0499, 0.7378, 0.8651], ["O", 0.8272, 0.6369, 0.9575], ["Hf", 0.4273, 0.4366, 0.8818], ["O", 0.229, 0.1364, 0.8428], ["Hf", 0.0101, 0.3701, 0.6661], ["Hf", 0.0609, 0.447, 0.8258], ["O", 0.7518, 0.8058, 0.9061], ["Hf", 0.5004, 0.3075, 0.9398], ["Hf", 0.5653, 0.6591, 0.7199]]}, "structure_after_r2scan": {"lattice_angstrom": [[9.567, 5.524, 0.0], [-9.567, 5.524, 0.0], [0.0, 0.0, 46.621]], "sites_fractional": [["Ga", 0.0017, 0.5085, 0.6018], ["Ga", 0.1629, 0.8378, 0.5984], ["Ga", 0.9953, 0.9977, 0.6024], ["Ga", 0.1663, 0.3402, 0.6046], ["Ga", 0.3337, 0.6797, 0.6044], ["Ga", 0.3352, 0.1696, 0.5984], ["Ga", 0.497, 0.5021, 0.6024], ["Ga", 0.6677, 0.8381, 0.6023], ["Ga", 0.5026, 0.007, 0.6045], ["Ga", 0.67, 0.3374, 0.6015], ["Ga", 0.8303, 0.6685, 0.602], ["Ga", 0.8368, 0.1748, 0.604], ["N", 0.1688, 0.6718, 0.5873], ["N", 0.3376, 0.0059, 0.588], ["N", 0.1668, 0.1715, 0.5906], ["N", 0.3314, 0.5072, 0.5905], ["N", 0.5012, 0.8405, 0.5891], ["N", 0.4996, 0.3366, 0.5878], ["N", 0.6622, 0.6682, 0.5882], ["N", 0.8329, 0.0069, 0.5886], ["N", 0.6683, 0.1698, 0.5889], ["N", 0.8349, 0.5049, 0.5878], ["N", 0.9934, 0.8339, 0.5865], ["N", 0.0043, 0.3406, 0.5887], ["Ga", 0.1672, 0.6663, 0.5461], ["Ga", 0.3352, 0.0005, 0.5458], ["Ga", 0.1655, 0.1674, 0.5466], ["Ga", 0.3327, 0.5015, 0.5474], ["Ga", 0.5, 0.8343, 0.5471], ["Ga", 0.501, 0.3346, 0.5458], ["Ga", 0.6663, 0.6672, 0.5465], ["Ga", 0.8326, 0.0011, 0.5468], ["Ga", 0.6671, 0.1664, 0.547], ["Ga", 0.8341, 0.5011, 0.5462], ["Ga", 0.998, 0.8328, 0.5456], ["Ga", 0.0004, 0.3341, 0.5468], ["N", 0.0, 0.5, 0.5324], ["N", 0.1667, 0.8333, 0.5324], ["N", 0.0, 0.0, 0.5324], ["N", 0.1667, 0.3333, 0.5324], ["N", 0.3333, 0.6667, 0.5324], ["N", 0.3333, 0.1667, 0.5324], ["N", 0.5, 0.5, 0.5324], ["N", 0.6667, 0.8333, 0.5324], ["N", 0.5, 0.0, 0.5324], ["N", 0.6667, 0.3333, 0.5324], ["N", 0.8333, 0.6667, 0.5324], ["N", 0.8333, 0.1667, 0.5324], ["Ga", 0.0, 0.5, 0.4904], ["Ga", 0.1667, 0.8333, 0.4904], ["Ga", 0.0, 0.0, 0.4904], ["Ga", 0.1667, 0.3333, 0.4904], ["Ga", 0.3333, 0.6667, 0.4904], ["Ga", 0.3333, 0.1667, 0.4904], ["Ga", 0.5, 0.5, 0.4904], ["Ga", 0.6667, 0.8333, 0.4904], ["Ga", 0.5, 0.0, 0.4904], ["Ga", 0.6667, 0.3333, 0.4904], ["Ga", 0.8333, 0.6667, 0.4904], ["Ga", 0.8333, 0.1667, 0.4904], ["N", 0.1667, 0.6667, 0.4767], ["N", 0.3333, 1.0, 0.4767], ["N", 0.1667, 0.1667, 0.4767], ["N", 0.3333, 0.5, 0.4767], ["N", 0.5, 0.8333, 0.4767], ["N", 0.5, 0.3333, 0.4767], ["N", 0.6667, 0.6667, 0.4767], ["N", 0.8333, 1.0, 0.4767], ["N", 0.6667, 0.1667, 0.4767], ["N", 0.8333, 0.5, 0.4767], ["N", 0.0, 0.8333, 0.4767], ["N", 1.0, 0.3333, 0.4767], ["Ga", 0.1667, 0.6667, 0.4347], ["Ga", 0.3333, 1.0, 0.4347], ["Ga", 0.1667, 0.1667, 0.4347], ["Ga", 0.3333, 0.5, 0.4347], ["Ga", 0.5, 0.8333, 0.4347], ["Ga", 0.5, 0.3333, 0.4347], ["Ga", 0.6667, 0.6667, 0.4347], ["Ga", 0.8333, 1.0, 0.4347], ["Ga", 0.6667, 0.1667, 0.4347], ["Ga", 0.8333, 0.5, 0.4347], ["Ga", 0.0, 0.8333, 0.4347], ["Ga", 1.0, 0.3333, 0.4347], ["N", 0.0, 0.5, 0.421], ["N", 0.1667, 0.8333, 0.421], ["N", 0.0, 0.0, 0.421], ["N", 0.1667, 0.3333, 0.421], ["N", 0.3333, 0.6667, 0.421], ["N", 0.3333, 0.1667, 0.421], ["N", 0.5, 0.5, 0.421], ["N", 0.6667, 0.8333, 0.421], ["N", 0.5, 0.0, 0.421], ["N", 0.6667, 0.3333, 0.421], ["N", 0.8333, 0.6667, 0.421], ["N", 0.8333, 0.1667, 0.421], ["Ga", 0.0, 0.5, 0.379], ["Ga", 0.1667, 0.8333, 0.379], ["Ga", 0.0, 0.0, 0.379], ["Ga", 0.1667, 0.3333, 0.379], ["Ga", 0.3333, 0.6667, 0.379], ["Ga", 0.3333, 0.1667, 0.379], ["Ga", 0.5, 0.5, 0.379], ["Ga", 0.6667, 0.8333, 0.379], ["Ga", 0.5, 0.0, 0.379], ["Ga", 0.6667, 0.3333, 0.379], ["Ga", 0.8333, 0.6667, 0.379], ["Ga", 0.8333, 0.1667, 0.379], ["N", 0.1667, 0.6667, 0.3653], ["N", 0.3333, 1.0, 0.3653], ["N", 0.1667, 0.1667, 0.3653], ["N", 0.3333, 0.5, 0.3653], ["N", 0.5, 0.8333, 0.3653], ["N", 0.5, 0.3333, 0.3653], ["N", 0.6667, 0.6667, 0.3653], ["N", 0.8333, 1.0, 0.3653], ["N", 0.6667, 0.1667, 0.3653], ["N", 0.8333, 0.5, 0.3653], ["N", 0.0, 0.8333, 0.3653], ["N", 1.0, 0.3333, 0.3653], ["H", 0.3333, 1.0, 0.3434], ["H", 0.1667, 0.1667, 0.3434], ["H", 0.3333, 0.5, 0.3434], ["H", 0.5, 0.8333, 0.3434], ["H", 0.6667, 0.6667, 0.3434], ["H", 0.6667, 0.1667, 0.3434], ["H", 0.8333, 0.5, 0.3434], ["H", 0.0, 0.8333, 0.3434], ["H", 1.0, 0.3333, 0.3434], ["Ga", 0.0029, 0.4939, 0.9998], ["Ga", 0.1652, 0.8301, 0.9999], ["Ga", 0.9959, 0.9956, 0.9986], ["Ga", 0.1654, 0.3265, 0.9996], ["Ga", 0.3323, 0.6566, 0.0036], ["Ga", 0.3304, 0.1647, 0.0003], ["Ga", 0.5002, 0.4971, 0.0009], ["Ga", 0.6687, 0.832, 0.9989], ["Ga", 0.5014, 0.0032, 0.9974], ["Ga", 0.6662, 0.3293, 0.9991], ["Ga", 0.8324, 0.6616, 0.9985], ["Ga", 0.8341, 0.1614, 0.9993], ["N", 0.1663, 0.664, 0.0143], ["N", 0.3332, 0.9978, 0.0129], ["N", 0.1624, 0.1596, 0.0137], ["N", 0.3331, 0.4914, 0.015], ["N", 0.5009, 0.8333, 0.0122], ["N", 0.5001, 0.3301, 0.0139], ["N", 0.6687, 0.6651, 0.0132], ["N", 0.832, 0.9944, 0.0142], ["N", 0.6668, 0.1638, 0.0127], ["N", 0.8346, 0.4968, 0.0123], ["N", 0.9977, 0.8283, 0.0125], ["N", 0.9995, 0.3283, 0.0138], ["Ga", 0.1659, 0.6664, 0.0559], ["Ga", 0.3338, 0.9999, 0.0551], ["Ga", 0.1657, 0.1656, 0.0554], ["Ga", 0.3331, 0.4978, 0.0563], ["Ga", 0.5014, 0.8349, 0.055], ["Ga", 0.5001, 0.3328, 0.0556], ["Ga", 0.6675, 0.6671, 0.0553], ["Ga", 0.8335, 0.9994, 0.0555], ["Ga", 0.6666, 0.1661, 0.0549], ["Ga", 0.8334, 0.4997, 0.055], ["Ga", 0.9994, 0.833, 0.055], ["Ga", 0.9998, 0.3324, 0.0554], ["N", 0.0, 0.5, 0.0694], ["N", 0.1667, 0.8333, 0.0694], ["N", 0.0, 0.0, 0.0694], ["N", 0.1667, 0.3333, 0.0694], ["N", 0.3333, 0.6667, 0.0694], ["N", 0.3333, 0.1667, 0.0694], ["N", 0.5, 0.5, 0.0694], ["N", 0.6667, 0.8333, 0.0694], ["N", 0.5, 0.0, 0.0694], ["N", 0.6667, 0.3333, 0.0694], ["N", 0.8333, 0.6667, 0.0694], ["N", 0.8333, 0.1667, 0.0694], ["Ga", 0.0, 0.5, 0.1114], ["Ga", 0.1667, 0.8333, 0.1114], ["Ga", 0.0, 0.0, 0.1114], ["Ga", 0.1667, 0.3333, 0.1114], ["Ga", 0.3333, 0.6667, 0.1114], ["Ga", 0.3333, 0.1667, 0.1114], ["Ga", 0.5, 0.5, 0.1114], ["Ga", 0.6667, 0.8333, 0.1114], ["Ga", 0.5, 0.0, 0.1114], ["Ga", 0.6667, 0.3333, 0.1114], ["Ga", 0.8333, 0.6667, 0.1114], ["Ga", 0.8333, 0.1667, 0.1114], ["N", 0.1667, 0.6667, 0.1251], ["N", 0.3333, 1.0, 0.1251], ["N", 0.1667, 0.1667, 0.1251], ["N", 0.3333, 0.5, 0.1251], ["N", 0.5, 0.8333, 0.1251], ["N", 0.5, 0.3333, 0.1251], ["N", 0.6667, 0.6667, 0.1251], ["N", 0.8333, 1.0, 0.1251], ["N", 0.6667, 0.1667, 0.1251], ["N", 0.8333, 0.5, 0.1251], ["N", 0.0, 0.8333, 0.1251], ["N", 1.0, 0.3333, 0.1251], ["Ga", 0.1667, 0.6667, 0.1671], ["Ga", 0.3333, 1.0, 0.1671], ["Ga", 0.1667, 0.1667, 0.1671], ["Ga", 0.3333, 0.5, 0.1671], ["Ga", 0.5, 0.8333, 0.1671], ["Ga", 0.5, 0.3333, 0.1671], ["Ga", 0.6667, 0.6667, 0.1671], ["Ga", 0.8333, 1.0, 0.1671], ["Ga", 0.6667, 0.1667, 0.1671], ["Ga", 0.8333, 0.5, 0.1671], ["Ga", 0.0, 0.8333, 0.1671], ["Ga", 1.0, 0.3333, 0.1671], ["N", 0.0, 0.5, 0.1809], ["N", 0.1667, 0.8333, 0.1809], ["N", 0.0, 0.0, 0.1809], ["N", 0.1667, 0.3333, 0.1809], ["N", 0.3333, 0.6667, 0.1809], ["N", 0.3333, 0.1667, 0.1809], ["N", 0.5, 0.5, 0.1809], ["N", 0.6667, 0.8333, 0.1809], ["N", 0.5, 0.0, 0.1809], ["N", 0.6667, 0.3333, 0.1809], ["N", 0.8333, 0.6667, 0.1809], ["N", 0.8333, 0.1667, 0.1809], ["Ga", 0.0, 0.5, 0.2228], ["Ga", 0.1667, 0.8333, 0.2228], ["Ga", 0.0, 0.0, 0.2228], ["Ga", 0.1667, 0.3333, 0.2228], ["Ga", 0.3333, 0.6667, 0.2228], ["Ga", 0.3333, 0.1667, 0.2228], ["Ga", 0.5, 0.5, 0.2228], ["Ga", 0.6667, 0.8333, 0.2228], ["Ga", 0.5, 0.0, 0.2228], ["Ga", 0.6667, 0.3333, 0.2228], ["Ga", 0.8333, 0.6667, 0.2228], ["Ga", 0.8333, 0.1667, 0.2228], ["N", 0.1667, 0.6667, 0.2366], ["N", 0.3333, 1.0, 0.2366], ["N", 0.1667, 0.1667, 0.2366], ["N", 0.3333, 0.5, 0.2366], ["N", 0.5, 0.8333, 0.2366], ["N", 0.5, 0.3333, 0.2366], ["N", 0.6667, 0.6667, 0.2366], ["N", 0.8333, 1.0, 0.2366], ["N", 0.6667, 0.1667, 0.2366], ["N", 0.8333, 0.5, 0.2366], ["N", 0.0, 0.8333, 0.2366], ["N", 1.0, 0.3333, 0.2366], ["H", 0.3333, 1.0, 0.2584], ["H", 0.1667, 0.1667, 0.2584], ["H", 0.3333, 0.5, 0.2584], ["H", 0.5, 0.8333, 0.2584], ["H", 0.6667, 0.6667, 0.2584], ["H", 0.6667, 0.1667, 0.2584], ["H", 0.8333, 0.5, 0.2584], ["H", 0.0, 0.8333, 0.2584], ["H", 1.0, 0.3333, 0.2584], ["O", 0.0033, 0.0703, 0.9044], ["Pr", 0.7394, 0.5056, 0.8271], ["O", 0.69, 0.7031, 0.8139], ["O", 0.851, 0.6944, 0.8569], ["O", 0.3237, 0.6333, 0.9642], ["Hf", 0.5563, 0.0492, 0.9101], ["O", 0.0885, 0.6972, 0.7384], ["Hf", 0.9716, 0.6086, 0.9322], ["O", 0.6189, 0.0384, 0.6951], ["O", 0.1664, 0.8197, 0.9595], ["Hf", 0.4853, 0.1164, 0.6825], ["O", 0.6097, 0.0085, 0.7977], ["O", 0.2341, 0.4195, 0.8532], ["O", 0.6484, 0.7861, 0.7547], ["Hf", 0.2474, 0.6466, 0.7284], ["Hf", 0.8933, 0.6483, 0.7208], ["Hf", 0.8515, 0.2974, 0.8819], ["O", 0.9826, 0.982, 0.959], ["O", 0.1102, 0.4496, 0.7434], ["Hf", 0.8976, 0.3265, 0.7499], ["O", 0.2892, 0.2456, 0.891], ["O", 0.3295, 0.7981, 0.7622], ["O", 0.132, 0.5637, 0.691], ["Pr", 0.1593, 0.0125, 0.9266], ["O", 0.1058, 0.8331, 0.8223], ["O", 0.3396, 0.7267, 0.6435], ["Hf", 0.1128, 0.7404, 0.7823], ["Pr", 0.8474, 0.0918, 0.8057], ["Hf", 0.1594, 0.4506, 0.933], ["O", 0.4734, 0.8401, 0.9149], ["Hf", 0.3095, 0.3188, 0.6727], ["O", 0.1528, 0.8488, 0.636], ["O", 0.6797, 0.2468, 0.7602], ["O", 0.1929, 0.9554, 0.7731], ["Hf", 0.6084, 0.3487, 0.7376], ["O", 0.9704, 0.0043, 0.8441], ["O", 0.4692, 0.307, 0.7748], ["O", 0.9427, 0.9953, 0.698], ["O", 0.617, 0.3278, 0.6937], ["O", 0.6686, 0.3524, 0.6399], ["O", 0.8642, 0.4529, 0.9062], ["O", 0.8936, 0.6363, 0.7872], ["O", 0.3115, 0.9048, 0.6894], ["O", 0.9305, 0.8172, 0.7413], ["O", 0.7909, 0.6543, 0.641], ["O", 0.4219, 0.7186, 0.7002], ["Pr", 0.457, 0.7138, 0.791], ["Hf", 0.3282, 0.7888, 0.9452], ["Hf", 0.5459, 0.001, 0.8388], ["O", 0.1673, 0.3268, 0.9608], ["O", 0.8332, 0.4489, 0.7294], ["O", 0.4969, 0.3711, 0.8463], ["Pr", 0.3403, 0.6989, 0.8755], ["O", 0.4298, 0.1394, 0.7251], ["Hf", 0.8086, 0.0557, 0.7107], ["O", 0.1779, 0.1949, 0.7885], ["O", 0.5103, 0.0157, 0.6446], ["O", 0.9656, 0.9682, 0.6401], ["O", 0.4619, 0.4611, 0.6983], ["O", 0.0237, 0.5319, 0.6413], ["O", 0.3613, 0.1811, 0.661], ["O", 0.4111, 0.8043, 0.8312], ["Hf", 0.0898, 0.1893, 0.8694], ["Hf", 0.6391, 0.4792, 0.6637], ["O", 0.5719, 0.4839, 0.9084], ["O", 0.3347, 0.5216, 0.909], ["Hf", 0.7368, 0.8009, 0.8585], ["O", 0.6822, 0.8437, 0.6944], ["O", 0.3539, 0.4755, 0.7975], ["O", 0.4744, 0.464, 0.6418], ["O", 0.7349, 0.6425, 0.6938], ["Hf", 0.8409, 0.0049, 0.9334], ["O", 0.3873, 0.584, 0.7442], ["Pr", 0.1501, 0.9794, 0.7182], ["O", 0.8292, 0.128, 0.9615], ["Pr", 0.2466, 0.3481, 0.7496], ["O", 0.9139, 0.2642, 0.7029], ["O", 0.1166, 0.6293, 0.8581], ["O", 0.8771, 0.4207, 0.8445], ["Pr", 0.4488, 0.0532, 0.7727], ["O", 0.0125, 0.77, 0.9076], ["O", 0.9521, 0.3337, 0.7928], ["Hf", 0.7889, 0.7473, 0.7747], ["O", 0.4559, 0.1642, 0.9099], ["O", 0.7012, 0.9557, 0.8478], ["O", 0.6463, 0.3217, 0.9597], ["O", 0.7583, 0.1072, 0.9074], ["O", 0.6619, 0.834, 0.6422], ["Hf", 0.3667, 0.3182, 0.8097], ["O", 0.8716, 0.2213, 0.642], ["Hf", 0.1679, 0.738, 0.6652], ["Hf", 0.3803, 0.1349, 0.8659], ["O", 0.9569, 0.243, 0.8488], ["O", 0.0103, 0.7706, 0.687], ["O", 0.3292, 0.1795, 0.9607], ["O", 0.4199, 0.9596, 0.8757], ["O", 0.5223, 0.5026, 0.9612], ["O", 0.685, 0.8208, 0.9587], ["O", 0.6417, 0.1813, 0.8698], ["O", 0.1773, 0.6514, 0.9179], ["Hf", 0.6718, 0.6592, 0.9352], ["O", 0.9203, 0.9396, 0.7894], ["O", 0.4779, 0.9912, 0.9569], ["O", 0.6762, 0.5622, 0.7455], ["O", 0.1552, 0.6045, 0.8006], ["O", 0.2072, 0.2187, 0.7076], ["O", 0.0213, 0.4955, 0.9602], ["Hf", 0.8417, 0.8351, 0.6677], ["O", 0.8508, 0.1222, 0.7508], ["O", 0.0383, 0.3291, 0.9009], ["O", 0.1679, 0.347, 0.6475], ["O", 0.1951, 0.9703, 0.8762], ["O", 0.4368, 0.1026, 0.8248], ["O", 0.5362, 0.6536, 0.864], ["Hf", 0.1005, 0.0067, 0.8099], ["Hf", 0.524, 0.8572, 0.6683], ["Hf", 0.0562, 0.7698, 0.8648], ["O", 0.8271, 0.6457, 0.9563], ["Hf", 0.4144, 0.4534, 0.8785], ["O", 0.2349, 0.1636, 0.8393], ["Hf", 0.009, 0.3718, 0.6658], ["Hf", 0.0635, 0.4526, 0.8294], ["O", 0.7487, 0.8107, 0.9039], ["Hf", 0.4969, 0.321, 0.9394], ["Hf", 0.5665, 0.662, 0.7191]]}, "definitions": "The barrier for holes is the channel's valence edge less the insulator's, and that for electrons is the insulator's conduction edge less the channel's. By our own rule, the glass's valence edge passes over one filled level for every 20 anions, which in oxides usually puts it 0.2 to 0.7 eV under the highest, and with nitrogen can put it further. Its conduction edge passes over up to as many empty levels that are spread over fewer than ten atoms.", "run_times": ["r²SCAN and HSE06 on the channel's crystal in our DFT code (4 atoms): 11 s on 16 vCPUs (Intel Xeon).", "melt, quench and vibrations of the glass with PET-MAD, 6 runs (87 atoms): 1,270 to 1,957 s each on 4 vCPUs (AMD EPYC).", "r²SCAN relaxation of the glass in our DFT code, 6 runs (87 atoms): 166 to 411 s each on 16 vCPUs (AMD EPYC, Intel Xeon).", "levels of the glass in our DFT code, once with HSE06 and twice with dielectric-dependent PBE0, 6 runs (87 atoms): 377 to 955 s each on 16 vCPUs (AMD EPYC, Intel Xeon).", "melt and quench of the insulator on the channel with PET-MAD, 10 runs (293 atoms): 583 to 1,650 s each on 16 vCPUs (AMD EPYC, Intel Xeon).", "r²SCAN relaxation of the stack in our DFT code, 10 runs (383 atoms): 547 to 2,046 s each on 16 vCPUs (AMD EPYC, Intel Xeon)."]}